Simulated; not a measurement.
{"formula": "La3Pt4Ga7", "space_group": "C2/m", "property": "optical response and colour of a metal", "method": {"name": "r²SCAN", "program": "dft", "known_error": "In our tests on 21 metals, its reflectance near 633 nm missed the measured one by 4 percentage points in the median, but by 19 to 28 in copper, TiN and AuAl₂, and in an earlier test by 38 in VN."}, "notes": ["The spectrum is that of independent particles, without local fields or spin–orbit coupling. The free electrons' damping isn't calculated, but taken as 0.1 eV. The transitions between bands are smeared by 0.1 eV, and their lifetimes, which would smooth peaks and dips, are left out.", "A reflectance is a flat surface's at normal incidence, and the colour is that of its mirror reflection in daylight. They and ε are means over polarisations. The film is free-standing and has that mean ε, and the sunlight is AM1.5G. The sphere is far smaller than the wavelength, and a value for a range is a mean over photon energy.", "r²SCAN misplaces the f levels of La, so the transitions from or to them are unreliable.", "The lowest plasmon is taken as the first energy at which ε₁ rises through zero with an ε₂ under 2, or under 5 if that zero is sharp. The strongest peak of energy loss can lie far higher. Over 8 eV ε₁ often grazes zero, so the plasmon can be many eV wide, and another zero could have counted. Its energy hasn't been tested against measurement."], "structure": {"cell": {"a": 16.067, "b": 4.407, "c": 9.399, "beta": 124.03}, "sites": [["La", "2a", 0, 0, 0], ["La", "4i", 0.3102, 0, 0.3038], ["Pt", "4i", 0.1231, 0, 0.857], ["Pt", "4i", 0.3444, 0, 0.7135], ["Ga", "2c", 0, 0, 0.5], ["Ga", "4i", 0.1585, 0, 0.4297], ["Ga", "4i", 0.3237, 0, 0.9678], ["Ga", "4i", 0.4993, 0, 0.2865]], "relaxed_in": "r²SCAN", "starting_structure": "a calculated one from the Alexandria database"}, "values": {"unscreened_plasma_energy_of_free_electrons_eV": 3.19, "least_unscreened_plasma_energy_over_polarisations_eV": 2.48, "polarisation_of_plasmon_and_onset": "in the direction in which the crystal conducts best", "lowest_plasmon_eV": 13.66, "interband_onset_eV": null, "reflectance_percent": {"450 nm": 52, "550 nm": 60, "633 nm": 63, "650 nm": 63}, "permittivity_at_633_nm": {"ε1": -8.0, "ε2": 21}, "interband_ε2": {"0.5 eV": 76, "0.75 eV": 60, "1 eV": 47, "1.25 eV": 41, "1.5 eV": 31, "2 eV": 21, "3 eV": 11, "5 eV": 8.6}, "plasmonic_quality_−ε1/ε2_at_633_nm": 0.37, "colour_CIELAB": {"L*": 82, "a*": 0, "b*": 7, "C*": 7}, "sunlight_absorbed_by_an_opaque_piece_percent": 37, "daylight_through_a_10_nm_film_percent": 24, "width_of_hyperbolic_range_eV": 0.0, "absorption_of_a_small_sphere_in_water_um2_per_um3": {"400 to 700 nm": 18, "700 to 1350 nm": 4.2}, "mean_interband_ε2_from_800_to_2500_nm": 49}, "ground_state": {"method": "r²SCAN", "program": "dft", "energy_above_hull_meV_per_atom": 62, "magnetic_order": "none"}, "notes_on_the_results": {"notes": ["The free electrons' plasma energy is 3.19 eV (3.9 along b, 3.1 at 47° from a and 2.5 at 13° from c). The plasmon is given for light polarised in the direction in which the crystal conducts best. That polarisation's ε₁ first rises through zero at 4.37 eV, but with an ε₂ of 8.1 that is too damped to count as a plasmon. The lowest zero that is sharp, or has little loss, is the plasmon at 13.66 eV.", "For light polarised in the direction in which the crystal conducts best, the ε₂ of the transitions between bands is already over 1 at 0.3 eV, the lowest energy that is looked at, so no onset is given. A clear window, in which it stays under 1 just above the plasmon, is looked for only where the plasmon lies under 5 eV.", "At 633 nm, depending on the polarisation, the reflectance runs from 58 to 65%, a contrast of 8 points by the unrounded values.", "The absorption of a small sphere of it in water has no strong, clear peak between 0.5 and 5 eV, but rises to 57 μm² per μm³ by 5 eV. The sphere's plasmon needs ε₁ near −3.5 and a small ε₂.", "From 0.54 eV to 1.26 eV, ε₁ is negative for one polarisation and positive for another, and that is the widest of several such stretches. But to count as hyperbolic it has to be larger in size than ε₂ in both, and no such range is 0.05 eV wide. Within that stretch it comes nearest at 0.96 eV, where ε is −9.4 + 42i at 60° from c and 8.8 + 52i at 26° from a."]}, "run_times": {"this_property": ["r²SCAN single point with independent-particle optics (14 atoms, 240 k-points, 236 bands, k·p interpolation between the k-points): 80 s on 16 vCPUs (AMD EPYC)."]}}